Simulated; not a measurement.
{"title": "Dissociative adsorption, on bare wurtzite ZnO(10-10): NH₃ dissociates at a bond to H", "sort": "dissociative adsorption", "process": "Steps of this sort occur in chemical vapour and atomic layer deposition. These molecules and this surface are one of many combinations that were calculated for comparison, and need not be a working process.", "equation": "NH₃ → NH₂* + H*", "notation": "A star marks what is bound to the surface.", "surface": "bare wurtzite ZnO(10-10)", "molecules": ["NH₃, ammonia"], "series": [{"series": "on several surfaces: NH₃ dissociates at a bond to H", "what_changes": "the surface", "here": "bare wurtzite ZnO(10-10)"}, {"series": "on bare wurtzite ZnO(10-10): HY dissociates at a bond to H", "what_changes": "the molecule HY", "here": "NH₃"}], "method": {"slab": "The slab was cut from the bulk crystal, with 4 bilayers, of which the lowest 2 are held. Its back is bare and relaxed. The cell has r²SCAN+rVV10's own lattice constants. For this record DFT relaxed all but the 64 held atoms of the slab's 128 (Zn₆₄O₆₄), in a periodic cell of 12.90 by 10.39 Å at 90° (1.34 nm²) that is 25 Å high. Any DFT that went into making the slab beforehand, as for its lattice constants, was done in our DFT code, another plane-wave PAW code.", "dft": "Plane-wave PAW DFT in VASP 6.6.1, with a cutoff of 500 eV, the Γ point alone, Gaussian smearing of 0.01 eV and a dipole correction. Each gas is one molecule in a box, at the same cutoff. The PAW datasets are VASP's H_GW, N_GW_new, O_GW_new and Zn_GW, whose projectors are applied in real space on slabs. Structures were converged on r²SCAN+rVV10's own forces, to 0.03 eV/Å unless a doubt says otherwise, by our optimiser, in which a learned potential only chooses the next point. Each energy is then a single point from a fresh start, with its total moment held at a whole number. Where a closed shell on a slab had orbitals that polarise easily, or a narrow gap, a start with opposed moments was tried too, and a triplet if that won, if the gap was narrow or, in r²SCAN+rVV10, if one atom had filled and empty levels close together. A molecule with a small gap was tried at other total moments. Other methods began from r²SCAN+rVV10's moments, and on a slab kept an open shell's total. The lowest state is given, and that search can miss a lower one. The values in HSE06-D3(BJ), rev-vdW-DF2 and RPBE are such single points on r²SCAN+rVV10's structures, and not those methods' own minima or saddles. RPBE has no dispersion term, so can put a state that dispersion binds, as it does a large adsorbed molecule, far too high. Short launches in RPBE start each run, seed its spins, and print the charges of r²SCAN+rVV10's orbitals, which they then hold still. Their energies and forces, of which VASP can warn, aren't used.", "search": "Paths were searched with the potential PET-MAD (PET-MAD-S 1.6, learned from r²SCAN without spin), with D3(BJ) added. From 4 choices of reacting atoms it relaxed 193 poses with the bonds half made, tried to climb from 7 of them to saddles, and drove the bonds from 20 other starts, and found 26 paths, repeats included. The choices were of these sorts: with the molecule's H brought to an O atom bonded to three Zn, and its N to a Zn atom bonded to three O, across the bond between those; with the molecule's H brought to an O atom bonded to three Zn, and its N to a Zn atom bonded to three O; with the molecule's H brought to an O atom bonded to four Zn, and its N to a Zn atom bonded to three O, across the bond between those. A second learned potential made 125 further searches for saddles and relaxed 200 poses of the adsorbed gas. 4 of the lowest paths were then tried in DFT. The record gives one that runs downhill from the gas if there is one, and otherwise the lowest, preferring those without side reactions. Each saddle has a negative curvature in DFT, and was followed down on both sides. A lower path, or another reaction altogether, may exist. Any barrier between the gas and the path's start wasn't searched for in DFT.", "zero_point_terms": "They are harmonic, from the vibrations of 10 atoms at and around the reacting bonds, with all the others held. Each is for r²SCAN+rVV10's own states, and needn't suit a method whose value is between others. DFT's are from central differences of 0.03 Å, which soften the turning of an X–H, so that a free H₂'s or HF's reads up to about 200i cm⁻¹. "}, "known_errors": ["This sort of step missed our check against measurements. Against 2 measured activation energies of water's and methanol's sticking on Si(001), with zero-point terms added, r²SCAN+rVV10 was off by 0.45 eV on average (123% of their mean size), and too low in each. On the same structures the error was 0.27 eV (74%) in HSE06-D3(BJ), 0.33 eV (92%) in rev-vdW-DF2, 0.15 eV (40%) in RPBE. An apparent activation energy of sticking is only a rough measure of the saddle's energy from the gas. No precursor was checked. These checks, and any counts of repeated searches, are from calculations in our DFT code, another code. On our DFT code's structures for 81 cases, VASP's barriers and energies differed from that code's by a mean 0.016 eV in r²SCAN+rVV10 (1.4% of their mean size), by 0.009 eV or less in HSE06-D3(BJ) and RPBE (under 1%), and by 0.031 eV in rev-vdW-DF2 (3%). In the 38 quickest of 64 cases that were repeated whole, r²SCAN+rVV10's values differed by a median 0.013 eV (1%). But three of those searches ended with another path or site, and had values up to fourfold, or 1.5 eV, apart.", "In 97 random steps of this kind, searched with one potential, a second search with twice the tries found a path more than 0.1 eV lower, or one with no barrier, in 16, where barriers averaged 0.9 eV. Three slower ones hadn't ended, and neither search can find a mechanism that wasn't among its routes.", "In our DFT code, a finer k-mesh moved barriers and reaction energies by under 0.01 eV on average (under 1%), and by 0.17 eV at most.", "Energies are electronic ones, extrapolated to no smearing, with no zero-point, thermal or entropy terms and no spin–orbit coupling. They hold for this slab and coverage, and the slab's size wasn't varied for this case."], "reacting_bonds": {"site_and_mechanism": "with the molecule's H brought to an O atom bonded to three Zn, and its N to a Zn atom bonded to three O, across the bond between those", "bonds_to_form": ["H130–O128", "N129–Zn120"], "bonds_to_break": ["H130–N129"], "bonds_free_to_break_or_stay": ["O128–Zn120"]}, "outcome": "One saddle was found on the path.", "values": [{"quantity": "barrier", "definition": "The energy of the saddle less that of the adsorbed complex. The path itself starts 0.11 eV above the latter, and no barrier between those two was calculated.", "eV": {"r²SCAN+rVV10": 0.92, "HSE06-D3(BJ)": 0.88, "rev-vdW-DF2": 0.89, "RPBE": 0.85}, "agreement": "The slab's 3 methods with dispersion span 0.04 eV, or 4% of r²SCAN+rVV10's value.", "zero_point_term_to_add_eV": {"r²SCAN+rVV10": -0.16}}, {"quantity": "saddle's energy from the gas", "definition": "The energy of the saddle less that of the reactants apart. It's negative where the saddle lies below the gas's level.", "eV": {"r²SCAN+rVV10": -0.57, "HSE06-D3(BJ)": -0.54, "rev-vdW-DF2": -0.48, "RPBE": -0.09}, "agreement": "The slab's 3 methods with dispersion agree on the sign, and span 0.09 eV, or 16% of r²SCAN+rVV10's value. RPBE, without dispersion, has the same sign as r²SCAN+rVV10.", "zero_point_term_to_add_eV": {"r²SCAN+rVV10": -0.04}}, {"quantity": "reverse barrier", "definition": "The energy of the saddle less that of the path's end.", "eV": {"r²SCAN+rVV10": 0.08, "HSE06-D3(BJ)": 0.11, "rev-vdW-DF2": 0.07, "RPBE": 0.11}, "agreement": "The slab's 3 methods with dispersion span 0.04 eV.", "zero_point_term_to_add_eV": {"r²SCAN+rVV10": -0.08}}, {"quantity": "adsorption energy", "definition": "The energy of the adsorbed complex less that of the reactants apart. It's negative where the gas binds, before it reacts. Places near the reacting sites were searched, and DFT also began from the lowest pose of a separate search over the whole face.", "eV": {"r²SCAN+rVV10": -1.48, "HSE06-D3(BJ)": -1.41, "rev-vdW-DF2": -1.37, "RPBE": -0.94}, "agreement": "The slab's 3 methods with dispersion agree on the sign, and span 0.11 eV, or 7% of r²SCAN+rVV10's value. RPBE, without dispersion, has the same sign as r²SCAN+rVV10.", "zero_point_term_to_add_eV": {"r²SCAN+rVV10": 0.12}}, {"quantity": "reaction energy", "definition": "The energy of the path's end less that of the reactants apart. It's negative where the step releases energy. The product is the minimum in which this path ends, and may not be the lowest.", "eV": {"r²SCAN+rVV10": -0.65, "HSE06-D3(BJ)": -0.65, "rev-vdW-DF2": -0.55, "RPBE": -0.2}, "agreement": "The slab's 3 methods with dispersion agree on the sign, and span 0.10 eV, or 15% of r²SCAN+rVV10's value. RPBE, without dispersion, has the same sign as r²SCAN+rVV10.", "zero_point_term_to_add_eV": {"r²SCAN+rVV10": 0.04}}, {"quantity": "reaction energy to the lowest product found", "definition": "The same equation's energy, to the lowest product of a separate search over sites and conformers, which a learned potential proposed and DFT relaxed. No path to that product was calculated. This case's series take this value. Its route or site, before it relaxed: with the molecule's H brought to an O atom bonded to three Zn, and its N to a Zn atom bonded to three O. In it Zn114 is bonded to O122, O106, O108 and N129; O128 is bonded to H130, Zn104, Zn98 and Zn120; N129 is bonded to H132, H131, Zn120 and Zn114; H130 is bonded to O128.", "eV": {"r²SCAN+rVV10": -1.28, "HSE06-D3(BJ)": -1.19, "rev-vdW-DF2": -1.15, "RPBE": -0.8}, "agreement": "The slab's 3 methods with dispersion agree on the sign, and span 0.13 eV, or 10% of r²SCAN+rVV10's value. RPBE, without dispersion, has the same sign as r²SCAN+rVV10."}], "rate_constants": {"about": "log₁₀ of rates in s⁻¹ over one saddle at one site, by harmonic transition-state theory. Each takes its method's energies, and r²SCAN+rVV10's quantum vibrations of the atoms that the zero-point terms cover, with those under 50 cm⁻¹ raised to that. The spread is that of the methods with dispersion. It isn't the whole error, since tunnelling, other paths, anharmonic motion and the other atoms' entropy are left out. None is given where a barrier is too low for the theory, or from a molecule that the method binds by under 3kT. They haven't been checked against measurements, and aren't rates of growth or etching.", "tables": [{"of": "From the adsorbed complex over the saddle. The molecule can desorb instead, so this doesn't rank gases by how readily they react.", "rates": [{"celsius": 100, "log10_per_second": {"r²SCAN+rVV10": 2.5, "HSE06-D3(BJ)": 3.0, "rev-vdW-DF2": 2.9, "RPBE": 3.5}, "spread_in_decades": 0.5}, {"celsius": 200, "log10_per_second": {"r²SCAN+rVV10": 4.7, "HSE06-D3(BJ)": 5.2, "rev-vdW-DF2": 5.0, "RPBE": 5.5}, "spread_in_decades": 0.5}, {"celsius": 300, "log10_per_second": {"r²SCAN+rVV10": 6.2, "HSE06-D3(BJ)": 6.5, "rev-vdW-DF2": 6.4, "RPBE": 6.8}, "spread_in_decades": 0.3}, {"celsius": 400, "log10_per_second": {"r²SCAN+rVV10": 7.2, "HSE06-D3(BJ)": 7.5, "rev-vdW-DF2": 7.4, "RPBE": 7.8}, "spread_in_decades": 0.3}]}, {"of": "Backwards from the path's end over the saddle.", "rates": [{"celsius": 100, "log10_per_second": {"r²SCAN+rVV10": null, "HSE06-D3(BJ)": 12.0, "rev-vdW-DF2": null, "RPBE": 12.0}}, {"celsius": 200, "log10_per_second": {"r²SCAN+rVV10": null, "HSE06-D3(BJ)": 12.1, "rev-vdW-DF2": null, "RPBE": 12.1}}, {"celsius": 300, "log10_per_second": {"r²SCAN+rVV10": null, "HSE06-D3(BJ)": 12.1, "rev-vdW-DF2": null, "RPBE": 12.1}}, {"celsius": 400, "log10_per_second": {"r²SCAN+rVV10": null, "HSE06-D3(BJ)": 12.2, "rev-vdW-DF2": null, "RPBE": 12.2}}]}]}, "notes": ["HSE06-D3(BJ)'s exact exchange is on VASP's coarser grid (PRECFOCK = Fast). "], "states": {"about": "All of these are r²SCAN+rVV10's, unless a key names another method. An atom's number is its place in the cell, and a bonded neighbour is any atom within about 1.3 times the sum of the covalent radii, which at a saddle can be a mere contact. Energies count from the surface before the step, with any arriving gas far away. An imaginary wavenumber is from DFT's curvature along a direction that the optimiser's model gave, so its size is roughly a lower limit. Stiff vibrations are the harmonic ones above 1300 cm⁻¹, of the atoms around the reacting bonds alone. A slab's gap and edges are those of the whole thin slab at its k-points, surface states and underside included, so they aren't the material's own. Where a molecule has no bound empty level, its LUMO is a state of its box. The dipole is the whole cell's, and is positive where its positive end is on top. Bader's charges are from VASP's smooth valence density, in basins that critic2 found, and in tests lay up to 0.23 e from those of our DFT code (about 6% of Si's, and 10% of H's). ", "in_order": [{"state": "the surface before the step", "is": "a minimum", "lengths_Å": {"O128–Zn120": 1.84}, "bonded_neighbours_Å": {"Zn120": "O128 1.84, O106 1.91, O112 1.91", "O128": "Zn120 1.84, Zn98 1.91, Zn104 1.91"}, "bader_charges_e": {"Zn120": 1.22, "O128": -1.22}, "gap_eV": {"r²SCAN+rVV10": 1.23, "HSE06-D3(BJ)": 2.51}, "band_edges_from_the_vacuum_eV": {"r²SCAN+rVV10": {"highest_filled": -5.91, "lowest_empty": -4.68}, "HSE06-D3(BJ)": {"highest_filled": -6.72, "lowest_empty": -4.21}}, "dipole_e_Å": -0.02}, {"state": "the arriving gas", "is": "a molecule of NH₃", "lengths_Å": {"H130–N129": 1.01}, "stiff_vibrations_per_cm": [1663, 1665, 3449, 3570, 3574], "bonded_neighbours_Å": {"N129": "H131 1.01, H130 1.01, H132 1.01", "H130": "N129 1.01"}, "bader_charges_e": {"N129": -1.23, "H130": 0.41}, "homo_lumo_gap_eV": {"r²SCAN+rVV10": 6.21, "HSE06-D3(BJ)": 6.75}}, {"state": "the adsorbed complex", "is": "a minimum off the path, the lowest that was found with the gas whole, which may lie at another site", "energy_eV": -1.48, "lengths_Å": {"H130–N129": 1.01, "N129–Zn113": 2.05, "H131–O122": 1.79}, "stiff_vibrations_per_cm": [1627, 1673, 3044, 3489, 3559], "bonded_neighbours_Å": {"Zn113": "O121 1.88, O107 2.01, O105 2.01, N129 2.05", "O122": "Zn114 1.86, Zn98 1.95, Zn100 1.95", "N129": "H132 1.01, H130 1.01, H131 1.04, Zn113 2.05", "H130": "N129 1.01", "H131": "N129 1.04"}, "bader_charges_e": {"Zn113": 1.25, "O122": -1.24, "N129": -1.34, "H130": 0.47, "H131": 0.54, "sum over the atoms from the gas": 0.13}, "gap_eV": {"r²SCAN+rVV10": 1.25, "HSE06-D3(BJ)": 2.52}, "dipole_e_Å": 0.48, "other_bonds_since_the_reactants": "Zn113–N129 formed"}, {"state": "the path's start", "is": "a minimum", "energy_eV": -1.37, "lengths_Å": {"H130–O128": 3.51, "N129–Zn120": 2.06, "H130–N129": 1.01, "O128–Zn120": 1.88}}, {"state": "the saddle", "is": "a saddle", "energy_eV": -0.57, "lengths_Å": {"H130–O128": 1.17, "N129–Zn120": 1.94, "H130–N129": 1.36, "O128–Zn120": 2.19}, "angles_deg": {"N129–H130–O128": 148, "Zn120–O128–H130": 66, "H130–N129–Zn120": 74, "O128–Zn120–N129": 72}, "imaginary_wavenumber_per_cm": 844, "stiff_vibrations_per_cm": [1480, 1509, 1623, 3490, 3576], "bonded_neighbours_Å": {"Zn120": "N129 1.94, O112 1.95, O106 1.95, O128 2.19", "O128": "H130 1.17, Zn104 1.91, Zn98 1.91, Zn120 2.19", "N129": "H131 1.01, H132 1.01, Zn120 1.94", "H130": "O128 1.17"}, "bader_charges_e": {"Zn120": 1.24, "O128": -1.3, "N129": -1.34, "H130": 0.59, "sum over the atoms from the gas": 0.1}, "gap_eV": {"r²SCAN+rVV10": 1.25, "HSE06-D3(BJ)": 2.54}, "dipole_e_Å": 0.19}, {"state": "the path's end", "is": "a minimum", "energy_eV": -0.65, "lengths_Å": {"H130–O128": 1.0, "N129–Zn120": 1.89, "H130–N129": 1.8, "O128–Zn120": 2.3}, "stiff_vibrations_per_cm": [1555, 3007, 3478, 3554], "bonded_neighbours_Å": {"Zn120": "N129 1.89, O106 1.96, O112 1.97, O128 2.30", "O128": "H130 1.00, Zn104 1.93, Zn98 1.93, Zn120 2.30", "N129": "H132 1.01, H131 1.01, Zn120 1.89", "H130": "O128 1.00"}, "bader_charges_e": {"Zn120": 1.21, "O128": -1.35, "N129": -1.33, "H130": 0.68, "sum over the atoms from the gas": 0.14}, "gap_eV": {"r²SCAN+rVV10": 1.26, "HSE06-D3(BJ)": 2.34}, "dipole_e_Å": 0.0}]}, "structures": {"about": "Positions in Å of the reacting groups and the atoms that hold them, with the vacuum along +z. The slab is periodic in its plane, so two bonded atoms may be printed a cell apart. The minima and saddles are r²SCAN+rVV10's.", "the path's start": "Zn98 12.89 10.33 14.51; Zn104 9.71 10.33 14.51; O106 12.89 7.14 14.38; O112 9.71 7.14 14.37; Zn120 11.30 7.85 15.34; O128 11.30 9.73 15.35; N129 11.28 6.81 17.12; H130 11.24 7.38 17.96; H131 10.48 6.17 17.12; H132 12.09 6.19 17.17", "the saddle": "Zn98 12.93 10.35 14.49; Zn104 9.66 10.35 14.49; O106 12.88 7.14 14.37; O112 9.71 7.14 14.38; Zn120 11.30 7.63 15.40; O128 11.30 9.82 15.33; N129 11.31 8.30 17.23; H130 11.30 9.39 16.42; H131 10.51 8.14 17.82; H132 12.14 8.15 17.79", "the path's end": "Zn98 12.97 10.36 14.46; Zn104 9.63 10.36 14.46; O106 12.87 7.15 14.38; O112 9.73 7.15 14.38; Zn120 11.30 7.55 15.49; O128 11.30 9.84 15.27; N129 11.29 8.13 17.29; H130 11.30 9.59 16.25; H131 10.47 7.87 17.84; H132 12.09 7.86 17.85"}, "run_times": ["search for the step's paths with the learned potential PET-MAD and D3(BJ) (132 atoms): 3,237 s on 16 vCPUs (AMD EPYC).", "first guesses at the step's saddles with the learned potential PET-MAD and D3(BJ) (132 atoms): 360 s on 16 vCPUs (AMD EPYC).", "searches for saddles and their ends with a learned potential, and not DFT, 3 runs (132 atoms): 6 to 238 s each on one shared H100.", "turning groups about their bonds, with no energies: 2 s on 4 vCPUs (Intel Xeon).", "relaxations with a learned potential, and not DFT, 2 runs (132 atoms): 23 to 29 s each on one shared H100.", "checks of the proposed structures with the learned potential PET-MAD and D3(BJ), 2 runs (132 atoms): 16 to 144 s each on 8 vCPUs (AMD EPYC, Intel Xeon).", "r²SCAN+rVV10 relaxation in VASP, with the learned potential PET-MAD choosing the steps, 7 runs (128 to 132 atoms): 752 to 1,634 s each on 32 vCPUs (AMD EPYC, Intel Xeon).", "r²SCAN+rVV10 single point in VASP, after a rough start in RPBE, 10 runs (128 to 132 atoms): 494 to 959 s each on 32 vCPUs (AMD EPYC, Intel Xeon).", "r²SCAN+rVV10 relaxation of a molecule in VASP, with the learned potential PET-MAD choosing the steps (4 atoms): 134 s on 8 vCPUs (AMD EPYC).", "r²SCAN+rVV10 single point of a molecule in VASP, after a rough start in RPBE (4 atoms): 120 s on 8 vCPUs (AMD EPYC).", "r²SCAN+rVV10 search for saddles and their ends in VASP, with the learned potential PET-MAD choosing the steps (132 atoms): 11,410 s on 32 vCPUs (AMD EPYC).", "search for the lowest product with the learned potential PET-MAD and D3(BJ) (132 atoms): 230 s on 16 vCPUs (Intel Xeon).", "rev-vdW-DF2 single point in VASP, after a rough start in RPBE, 5 runs (128 to 132 atoms): 1,065 to 1,482 s each on 16 vCPUs (AMD EPYC, Intel Xeon).", "RPBE single point in VASP, after a rough start in RPBE, 5 runs (128 to 132 atoms): 518 to 1,283 s each on 16 vCPUs (AMD EPYC, Intel Xeon).", "HSE06-D3(BJ) single point in VASP, after a rough start in RPBE, 5 runs (128 to 132 atoms): 1,201 to 2,760 s each on 32 vCPUs (AMD EPYC).", "rev-vdW-DF2 single point of a molecule in VASP, after a rough start in RPBE (4 atoms): 33 s on 8 vCPUs (Intel Xeon).", "RPBE single point of a molecule in VASP, after a rough start in RPBE (4 atoms): 15 s on 8 vCPUs (Intel Xeon).", "HSE06-D3(BJ) single point of a molecule in VASP, after a rough start in RPBE (4 atoms): 26 s on 8 vCPUs (Intel Xeon).", "r²SCAN+rVV10 force constants by finite differences in VASP, 4 runs (128 to 132 atoms): 6,703 to 24,543 s each on 32 vCPUs (AMD EPYC, Intel Xeon).", "r²SCAN+rVV10 force constants by finite differences in VASP (4 atoms): 578 s on 8 vCPUs (Intel Xeon)."]}